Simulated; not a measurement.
{"material": "amorphous Sm₀.₉Ti₀.₁O₁.₅₅ on Si", "family": "amorphous insulators on silicon, germanium and other cubic channels", "design": {"channel": "Si", "host": "Sm", "guest": "Ti", "share": 0.1, "nitrogen": 0}, "what": "one periodic stack of amorphous Sm₀.₉Ti₀.₁O₁.₅₅ and Si(001), with two interfaces", "formula": "Sm36Ti4O78Si88", "method": "A stack is periodic, with two abrupt interfaces on Si(001), and has no native oxide, interlayer, hydrogen or fixed charge. The insulator has just enough extra anions to take the electrons of the faces' cut bonds. The insulator was melted and quenched between the faces by the learned potential PET-MAD, with every mass set to 25 u, under restraints that keep the channel whole, its back bonds free of anions, the anions apart and the film unpolarised. Then r²SCAN relaxed it for up to about eight steps at one k-point, with the channel's inner planes held, and lined up the two sides by the potentials at their atoms. The insulator's edges are medians over 6 cells of the glass alone, which PET-MAD quenched and r²SCAN relaxed. They are from PBE0 with 1/ε∞ of exact exchange, in one snapshot of PET-MAD's zero-point and 300 K vibrations. The channel's edges are HSE06's at r²SCAN's lattice, with the valence edge raised as spin–orbit coupling raises r²SCAN's. The code is our DFT code, but for the channel's lattice and spin–orbit shift and the glass's ε∞, which are VASP's.", "check_against_measurements": {"summary": "This method failed its check, against internal photoemission from one group on 12 channels and photoemission from seven groups on silicon. Between channels, a change in the insulator's conduction edge over the channel's valence edge was 0.68 eV off (root mean square), where 0.5 was allowed and predicting no change gives 0.70. A change of insulator was 0.69 eV off for electrons, against 0.64, and 0.87 for holes, against 0.92. Without silica, both were about twice as far off as predicting no change. Against internal photoemission, the conduction edges of insulators other than silica lay 0.5 eV too low on silicon, on average, and 0.5 eV too high on germanium. Barriers for holes were 0.7 eV too high on average, and Al₂O₃'s and HfO₂'s on silicon 0.9 to 2.3 eV too high. Nine of the alloy channels weren't compared, SiGe among them. The channel's gap, which the barrier for electrons subtracts, is unchecked, as are the density, the permittivity and the bonds.", "properties": {}}, "known_limit": "Where our DFT code holds a lanthanide's 4f shell in the core, it uses pslibrary's PAW files with an added f projector. That projector was set by agreement with VASP, so a repeat in VASP isn't wholly independent.", "caveats": ["The potential feels no long-range field, and it sets where the ions near the interface end up, and so the interface's dipole. Melting eight pairs again in r²SCAN moved their mean barriers by up to 0.7 eV, and the standard errors leave that out.", "A stack has a gap if r²SCAN gives it over 0.3 eV at its one k-point. The others are averaged in, and the mean is unsound if they are the majority.", "The learned potential treated Sm as Y. DFT has Sm with its 4f shell in the core, so the edges leave out any 4f levels.", "By our own rule, a cell is partly crystallised if its cations' strongest Bragg peak is over half a perfect crystal's. Glassy ones have 0.15 to 0.4 of it, and some lie between.", "The hybrid's gaps of these glasses can miss those of real films by about 2 eV either way. Silica's is 9.9 eV against a measured 8.9 (Afanas'ev and Stesmans, 2000)."], "this_stack": {"electron_barrier_ev": 1.654, "hole_barrier_ev": 2.636, "r2scan_gap_at_one_k_point_ev": 1.154}, "mean_of_all_stacks": {"electron_barrier_ev": 1.658, "hole_barrier_ev": 2.634, "percent_with_a_gap": 100.0}, "partly_crystallised": false, "strongest_bragg_peak_of_the_cations": 0.343, "mean_atom_of_the_channel_faces": {"bonds_to_insulator_anions": 2.0, "bonds_to_insulator_cations": 0.0, "bonds_along_the_face": 0.0, "share_with_under_four_bonds": 0.0}, "largest_force_left_ev_angstrom": 0.229, "quench_ps": 13.8, "structure_from_learned_potential": {"lattice_angstrom": [[10.88, 0.0, 0.0], [0.0, 10.88, 0.0], [0.0, 0.0, 30.209]], "sites_fractional": [["Si", 0.978, 0.9814, 0.4485], ["Si", 0.2707, 0.2754, 0.4488], ["Si", 0.0265, 0.5085, 0.4541], ["Si", 0.2181, 0.7355, 0.4536], ["Si", 0.5249, 0.0192, 0.4522], ["Si", 0.7374, 0.2233, 0.4515], ["Si", 0.4868, 0.4733, 0.4554], ["Si", 0.7716, 0.7714, 0.4508], ["Si", 0.1307, 0.3801, 0.4039], ["Si", 0.3816, 0.1278, 0.4066], ["Si", 0.1224, 0.8739, 0.4045], ["Si", 0.3783, 0.6284, 0.4127], ["Si", 0.6268, 0.3703, 0.4078], ["Si", 0.8735, 0.1227, 0.4039], ["Si", 0.6315, 0.8797, 0.4059], ["Si", 0.8769, 0.619, 0.4094], ["Si", 0.0021, 0.2518, 0.361], ["Si", 0.2525, 0.0017, 0.3617], ["Si", 0.9968, 0.7458, 0.3608], ["Si", 0.2568, 0.5075, 0.3612], ["Si", 0.5021, 0.2513, 0.3602], ["Si", 0.7502, 0.0005, 0.3585], ["Si", 0.5004, 0.751, 0.3634], ["Si", 0.7503, 0.4989, 0.3625], ["Si", 0.125, 0.125, 0.3151], ["Si", 0.375, 0.375, 0.3151], ["Si", 0.125, 0.625, 0.3151], ["Si", 0.375, 0.875, 0.3151], ["Si", 0.625, 0.125, 0.3151], ["Si", 0.875, 0.375, 0.3151], ["Si", 0.625, 0.625, 0.3151], ["Si", 0.875, 0.875, 0.3151], ["Si", 0.0, 0.0, 0.2701], ["Si", 0.25, 0.25, 0.2701], ["Si", 0.0, 0.5, 0.2701], ["Si", 0.25, 0.75, 0.2701], ["Si", 0.5, 0.0, 0.2701], ["Si", 0.75, 0.25, 0.2701], ["Si", 0.5, 0.5, 0.2701], ["Si", 0.75, 0.75, 0.2701], ["Si", 0.125, 0.375, 0.2251], ["Si", 0.375, 0.125, 0.2251], ["Si", 0.125, 0.875, 0.2251], ["Si", 0.375, 0.625, 0.2251], ["Si", 0.625, 0.375, 0.2251], ["Si", 0.875, 0.125, 0.2251], ["Si", 0.625, 0.875, 0.2251], ["Si", 0.875, 0.625, 0.2251], ["Si", 0.0, 0.25, 0.1801], ["Si", 0.25, 0.0, 0.1801], ["Si", 0.0, 0.75, 0.1801], ["Si", 0.25, 0.5, 0.1801], ["Si", 0.5, 0.25, 0.1801], ["Si", 0.75, 0.0, 0.1801], ["Si", 0.5, 0.75, 0.1801], ["Si", 0.75, 0.5, 0.1801], ["Si", 0.125, 0.125, 0.1351], ["Si", 0.375, 0.375, 0.1351], ["Si", 0.125, 0.625, 0.1351], ["Si", 0.375, 0.875, 0.1351], ["Si", 0.625, 0.125, 0.1351], ["Si", 0.875, 0.375, 0.1351], ["Si", 0.625, 0.625, 0.1351], ["Si", 0.875, 0.875, 0.1351], ["Si", 0.9981, 0.0009, 0.0919], ["Si", 0.2478, 0.2523, 0.0902], ["Si", 0.0015, 0.4979, 0.088], ["Si", 0.2526, 0.7479, 0.0896], ["Si", 0.5002, 0.9986, 0.0892], ["Si", 0.7503, 0.2493, 0.0876], ["Si", 0.5058, 0.495, 0.0883], ["Si", 0.7521, 0.7468, 0.0908], ["Si", 0.1252, 0.3717, 0.0417], ["Si", 0.3722, 0.1263, 0.0458], ["Si", 0.1255, 0.8795, 0.0485], ["Si", 0.3744, 0.618, 0.0444], ["Si", 0.633, 0.3736, 0.0385], ["Si", 0.8754, 0.1181, 0.0444], ["Si", 0.6257, 0.8668, 0.0454], ["Si", 0.877, 0.627, 0.0439], ["Si", 0.018, 0.2218, 0.9991], ["Si", 0.2264, 0.0181, 0.0018], ["Si", 0.9898, 0.7736, 0.0032], ["Si", 0.2714, 0.4769, 0.9965], ["Si", 0.4759, 0.2657, 0.9989], ["Si", 0.7726, 0.9675, 0.0006], ["Si", 0.5207, 0.7192, 0.0008], ["Si", 0.7413, 0.5277, 0.994], ["O", 0.2336, 0.8065, 0.501], ["Sm", 0.3465, 0.7444, 0.5605], ["O", 0.3991, 0.3528, 0.6328], ["O", 0.9886, 0.8765, 0.8811], ["O", 0.1539, 0.7685, 0.5867], ["O", 0.2388, 0.5993, 0.709], ["O", 0.0615, 0.9179, 0.7678], ["O", 0.8039, 0.2595, 0.4975], ["O", 0.6183, 0.5124, 0.6931], ["O", 0.6307, 0.1223, 0.4707], ["O", 0.459, 0.2163, 0.5511], ["O", 0.8372, 0.1578, 0.865], ["O", 0.2076, 0.8933, 0.6895], ["Sm", 0.4984, 0.2431, 0.8782], ["O", 0.5505, 0.7559, 0.8323], ["Sm", 0.8139, 0.9623, 0.8878], ["O", 0.7979, 0.3433, 0.7746], ["O", 0.2941, 0.1062, 0.6614], ["Sm", 0.6194, 0.4784, 0.7637], ["O", 0.1635, 0.1234, 0.5769], ["O", 0.6388, 0.3827, 0.8886], ["Sm", 0.21, 0.4755, 0.8754], ["O", 0.506, 0.1925, 0.9534], ["O", 0.4693, 0.7748, 0.9544], ["Sm", 0.2658, 0.7425, 0.9298], ["Sm", 0.2038, 0.268, 0.6342], ["Sm", 0.8448, 0.0749, 0.6407], ["O", 0.7599, 0.9299, 0.8177], ["O", 0.9483, 0.2733, 0.9567], ["O", 0.3787, 0.3747, 0.9858], ["O", 0.7663, 0.8258, 0.6683], ["Sm", 0.9067, 0.8299, 0.7401], ["Sm", 0.1589, 0.0571, 0.7272], ["O", 0.1684, 0.4227, 0.8041], ["Sm", 0.9188, 0.5021, 0.8021], ["O", 0.7974, 0.5159, 0.9439], ["O", 0.0358, 0.1301, 0.6733], ["Sm", 0.8394, 0.3362, 0.9029], ["O", 0.3057, 0.2943, 0.8707], ["Sm", 0.1802, 0.2137, 0.8201], ["O", 0.8044, 0.2878, 0.6684], ["Sm", 0.817, 0.1395, 0.7932], ["O", 0.5304, 0.6548, 0.5852], ["Sm", 0.4963, 0.9844, 0.9467], ["O", 0.0085, 0.7207, 0.693], ["O", 0.2908, 0.2071, 0.758], ["Ti", 0.0771, 0.5644, 0.691], ["Sm", 0.0168, 0.2251, 0.5318], ["O", 0.5242, 0.0402, 0.8826], ["Sm", 0.9549, 0.6789, 0.8979], ["O", 0.3073, 0.777, 0.7905], ["Sm", 0.0942, 0.5458, 0.5603], ["O", 0.7725, 0.5945, 0.6141], ["O", 0.0147, 0.1844, 0.7745], ["Sm", 0.9577, 0.2977, 0.7171], ["O", 0.9598, 0.9281, 0.6016], ["O", 0.8809, 0.8691, 0.9853], ["O", 0.4469, 0.9802, 0.7533], ["O", 0.0603, 0.7237, 0.9597], ["Sm", 0.6661, 0.1939, 0.553], ["O", 0.2441, 0.0298, 0.8256], ["O", 0.8614, 0.2, 0.5823], ["O", 0.3355, 0.8247, 0.8717], ["Sm", 0.139, 0.8556, 0.831], ["Sm", 0.6219, 0.5829, 0.8926], ["O", 0.6462, 0.0854, 0.6143], ["Sm", 0.6924, 0.5975, 0.546], ["O", 0.8876, 0.8651, 0.4669], ["O", 0.9302, 0.6777, 0.5518], ["O", 0.7022, 0.7277, 0.4944], ["O", 0.1182, 0.6256, 0.4691], ["Sm", 0.6224, 0.6763, 0.6524], ["O", 0.0058, 0.4377, 0.5009], ["O", 0.2327, 0.5347, 0.9493], ["Sm", 0.325, 0.0845, 0.5323], ["O", 0.019, 0.5467, 0.6337], ["Sm", 0.4309, 0.9543, 0.8268], ["O", 0.2065, 0.2172, 0.4923], ["O", 0.7071, 0.0008, 0.9537], ["O", 0.2905, 0.9466, 0.9607], ["O", 0.9087, 0.7093, 0.8065], ["Sm", 0.5789, 0.323, 0.6662], ["Sm", 0.8588, 0.3947, 0.6126], ["Ti", 0.7386, 0.7526, 0.8174], ["O", 0.548, 0.4999, 0.5036], ["O", 0.3739, 0.3757, 0.4673], ["Sm", 0.0231, 0.8444, 0.5356], ["O", 0.4969, 0.8337, 0.6762], ["Sm", 0.4433, 0.418, 0.5658], ["O", 0.6204, 0.6169, 0.9811], ["Ti", 0.4056, 0.6776, 0.8275], ["O", 0.4564, 0.9662, 0.495], ["O", 0.1451, 0.669, 0.8721], ["Ti", 0.4612, 0.1645, 0.7508], ["Sm", 0.6353, 0.9273, 0.7225], ["O", 0.0599, 0.358, 0.5853], ["O", 0.5369, 0.1694, 0.804], ["O", 0.8104, 0.0252, 0.7283], ["Sm", 0.3321, 0.7783, 0.7194], ["O", 0.4345, 0.5578, 0.7829], ["O", 0.3525, 0.9385, 0.5874], ["Sm", 0.1633, 0.9618, 0.6232], ["O", 0.9718, 0.4663, 0.8717], ["O", 0.5576, 0.1288, 0.6993], ["Sm", 0.4659, 0.02, 0.6402], ["O", 0.7583, 0.7465, 0.8844], ["O", 0.9671, 0.5015, 0.7316], ["Sm", 0.9175, 0.7338, 0.6272], ["O", 0.1251, 0.1205, 0.9852], ["O", 0.4045, 0.5753, 0.8772], ["O", 0.2913, 0.5486, 0.5572], ["O", 0.716, 0.5661, 0.8232], ["O", 0.1411, 0.3757, 0.6935], ["O", 0.4874, 0.3372, 0.7355], ["Sm", 0.2934, 0.4271, 0.7461], ["O", 0.0235, 0.03, 0.4969], ["O", 0.7014, 0.7568, 0.7566], ["O", 0.6555, 0.3806, 0.5851]]}, "structure_after_r2scan": {"lattice_angstrom": [[10.88, 0.0, 0.0], [0.0, 10.88, 0.0], [0.0, 0.0, 30.209]], "sites_fractional": [["Si", 0.9781, 0.9869, 0.4429], ["Si", 0.2677, 0.2826, 0.4476], ["Si", 0.0218, 0.5154, 0.4504], ["Si", 0.2129, 0.7408, 0.4495], ["Si", 0.5237, 0.0146, 0.4518], ["Si", 0.7327, 0.2247, 0.449], ["Si", 0.4831, 0.479, 0.4493], ["Si", 0.7645, 0.7793, 0.4477], ["Si", 0.129, 0.3851, 0.4022], ["Si", 0.3766, 0.1268, 0.4081], ["Si", 0.1189, 0.8755, 0.4003], ["Si", 0.3729, 0.6319, 0.4098], ["Si", 0.6234, 0.3706, 0.4054], ["Si", 0.8713, 0.1294, 0.4015], ["Si", 0.6253, 0.8814, 0.4029], ["Si", 0.8697, 0.6217, 0.4085], ["Si", 0.003, 0.2542, 0.3596], ["Si", 0.2531, 0.0027, 0.3606], ["Si", 0.9934, 0.7438, 0.3594], ["Si", 0.2563, 0.508, 0.3594], ["Si", 0.4989, 0.2473, 0.36], ["Si", 0.75, 0.0013, 0.3576], ["Si", 0.4982, 0.7505, 0.3613], ["Si", 0.749, 0.4982, 0.3612], ["Si", 0.125, 0.125, 0.3151], ["Si", 0.375, 0.375, 0.3151], ["Si", 0.125, 0.625, 0.3151], ["Si", 0.375, 0.875, 0.3151], ["Si", 0.625, 0.125, 0.3151], ["Si", 0.875, 0.375, 0.3151], ["Si", 0.625, 0.625, 0.3151], ["Si", 0.875, 0.875, 0.3151], ["Si", 0.0, 0.0, 0.2701], ["Si", 0.25, 0.25, 0.2701], ["Si", 0.0, 0.5, 0.2701], ["Si", 0.25, 0.75, 0.2701], ["Si", 0.5, 0.0, 0.2701], ["Si", 0.75, 0.25, 0.2701], ["Si", 0.5, 0.5, 0.2701], ["Si", 0.75, 0.75, 0.2701], ["Si", 0.125, 0.375, 0.2251], ["Si", 0.375, 0.125, 0.2251], ["Si", 0.125, 0.875, 0.2251], ["Si", 0.375, 0.625, 0.2251], ["Si", 0.625, 0.375, 0.2251], ["Si", 0.875, 0.125, 0.2251], ["Si", 0.625, 0.875, 0.2251], ["Si", 0.875, 0.625, 0.2251], ["Si", 0.0, 0.25, 0.1801], ["Si", 0.25, 0.0, 0.1801], ["Si", 0.0, 0.75, 0.1801], ["Si", 0.25, 0.5, 0.1801], ["Si", 0.5, 0.25, 0.1801], ["Si", 0.75, 0.0, 0.1801], ["Si", 0.5, 0.75, 0.1801], ["Si", 0.75, 0.5, 0.1801], ["Si", 0.125, 0.125, 0.1351], ["Si", 0.375, 0.375, 0.1351], ["Si", 0.125, 0.625, 0.1351], ["Si", 0.375, 0.875, 0.1351], ["Si", 0.625, 0.125, 0.1351], ["Si", 0.875, 0.375, 0.1351], ["Si", 0.625, 0.625, 0.1351], ["Si", 0.875, 0.875, 0.1351], ["Si", 0.9972, 0.0024, 0.0928], ["Si", 0.2477, 0.251, 0.091], ["Si", 0.0016, 0.4968, 0.0894], ["Si", 0.2514, 0.7491, 0.0906], ["Si", 0.4995, 0.9995, 0.0897], ["Si", 0.7504, 0.249, 0.0882], ["Si", 0.505, 0.4959, 0.0887], ["Si", 0.7518, 0.7472, 0.0913], ["Si", 0.1211, 0.3674, 0.0438], ["Si", 0.3719, 0.1263, 0.0463], ["Si", 0.1249, 0.8811, 0.0503], ["Si", 0.3706, 0.619, 0.0455], ["Si", 0.6322, 0.3734, 0.0398], ["Si", 0.8756, 0.1193, 0.045], ["Si", 0.6249, 0.8694, 0.0461], ["Si", 0.879, 0.6262, 0.0458], ["Si", 0.0178, 0.2197, 0.9989], ["Si", 0.2243, 0.0177, 0.0032], ["Si", 0.9882, 0.7755, 0.0061], ["Si", 0.2652, 0.4729, 0.0009], ["Si", 0.4738, 0.2697, 0.0003], ["Si", 0.7747, 0.9694, 0.0022], ["Si", 0.5198, 0.7193, 0.0032], ["Si", 0.7422, 0.5277, 0.9973], ["O", 0.2341, 0.8217, 0.4941], ["Sm", 0.354, 0.7534, 0.5527], ["O", 0.389, 0.3764, 0.6265], ["O", 0.9667, 0.8839, 0.8798], ["O", 0.1421, 0.7655, 0.5786], ["O", 0.245, 0.5898, 0.7062], ["O", 0.1004, 0.8833, 0.757], ["O", 0.7981, 0.2593, 0.4952], ["O", 0.6138, 0.4889, 0.6901], ["O", 0.6293, 0.12, 0.4668], ["O", 0.447, 0.2157, 0.5454], ["O", 0.819, 0.162, 0.8577], ["O", 0.2476, 0.9357, 0.6768], ["Sm", 0.4871, 0.2422, 0.878], ["O", 0.5401, 0.7337, 0.8359], ["Sm", 0.782, 0.967, 0.8835], ["O", 0.7983, 0.353, 0.7721], ["O", 0.3472, 0.1645, 0.6778], ["Sm", 0.6203, 0.4828, 0.7636], ["O", 0.1606, 0.1237, 0.5761], ["O", 0.6215, 0.3879, 0.8924], ["Sm", 0.1859, 0.4655, 0.8825], ["O", 0.5048, 0.1982, 0.9547], ["O", 0.4761, 0.7676, 0.9545], ["Sm", 0.264, 0.7345, 0.9337], ["Sm", 0.2059, 0.2729, 0.6322], ["Sm", 0.8251, 0.0686, 0.6444], ["O", 0.7093, 0.9174, 0.8092], ["O", 0.9521, 0.2696, 0.9553], ["O", 0.3756, 0.3772, 0.9869], ["O", 0.7611, 0.8049, 0.6719], ["Sm", 0.9184, 0.8061, 0.736], ["Sm", 0.1682, 0.0666, 0.7276], ["O", 0.1352, 0.4188, 0.8053], ["Sm", 0.9304, 0.5034, 0.8035], ["O", 0.7947, 0.5205, 0.9467], ["O", 0.0481, 0.128, 0.6695], ["Sm", 0.8239, 0.3343, 0.9036], ["O", 0.289, 0.2882, 0.873], ["Sm", 0.1509, 0.2013, 0.8264], ["O", 0.8008, 0.2728, 0.6694], ["Sm", 0.7816, 0.1414, 0.785], ["O", 0.5285, 0.654, 0.5803], ["Sm", 0.4974, 0.986, 0.9531], ["O", 0.0463, 0.7388, 0.6823], ["O", 0.2802, 0.2104, 0.7673], ["Ti", 0.0839, 0.5649, 0.6867], ["Sm", 0.0037, 0.2267, 0.5276], ["O", 0.5343, 0.032, 0.886], ["Sm", 0.9369, 0.6818, 0.9026], ["O", 0.3009, 0.7558, 0.7937], ["Sm", 0.0909, 0.5465, 0.5558], ["O", 0.7637, 0.5857, 0.6127], ["O", 0.9995, 0.1696, 0.7713], ["Sm", 0.9549, 0.3036, 0.7172], ["O", 0.9336, 0.9227, 0.595], ["O", 0.8766, 0.8653, 0.9872], ["O", 0.416, 0.9802, 0.7526], ["O", 0.0573, 0.7284, 0.9622], ["Sm", 0.654, 0.1792, 0.5511], ["O", 0.2374, 0.0227, 0.8286], ["O", 0.8505, 0.1887, 0.5817], ["O", 0.3255, 0.8193, 0.8729], ["Sm", 0.1297, 0.8474, 0.8326], ["Sm", 0.6021, 0.5922, 0.8996], ["O", 0.6218, 0.0966, 0.6207], ["Sm", 0.6994, 0.5968, 0.5406], ["O", 0.882, 0.8743, 0.4597], ["O", 0.9117, 0.6683, 0.5468], ["O", 0.7002, 0.7512, 0.4938], ["O", 0.1101, 0.6353, 0.4674], ["Sm", 0.6042, 0.6588, 0.6518], ["O", 0.9973, 0.4401, 0.4958], ["O", 0.211, 0.5272, 0.9554], ["Sm", 0.3141, 0.0776, 0.5267], ["O", 0.0159, 0.5418, 0.6317], ["Sm", 0.4335, 0.9442, 0.8283], ["O", 0.1998, 0.231, 0.4911], ["O", 0.7131, 0.0117, 0.9557], ["O", 0.2878, 0.9429, 0.9629], ["O", 0.9053, 0.7164, 0.8081], ["Sm", 0.5512, 0.2985, 0.6653], ["Sm", 0.8471, 0.3867, 0.6115], ["Ti", 0.729, 0.7325, 0.8178], ["O", 0.5496, 0.5145, 0.4952], ["O", 0.373, 0.3821, 0.4649], ["Sm", 0.0058, 0.8403, 0.5284], ["O", 0.4854, 0.8141, 0.684], ["Sm", 0.441, 0.4226, 0.5574], ["O", 0.6201, 0.6155, 0.986], ["Ti", 0.3914, 0.6624, 0.8323], ["O", 0.4707, 0.9569, 0.4968], ["O", 0.13, 0.6661, 0.8742], ["Ti", 0.4552, 0.1581, 0.7518], ["Sm", 0.6326, 0.9014, 0.731], ["O", 0.053, 0.3563, 0.5826], ["O", 0.5319, 0.1592, 0.8058], ["O", 0.8232, 0.9971, 0.7267], ["Sm", 0.2917, 0.7841, 0.7213], ["O", 0.4264, 0.5315, 0.7938], ["O", 0.3427, 0.9421, 0.5873], ["Sm", 0.1377, 0.9552, 0.6174], ["O", 0.9651, 0.4633, 0.8765], ["O", 0.5872, 0.1145, 0.7145], ["Sm", 0.4426, 0.0005, 0.6493], ["O", 0.7415, 0.7529, 0.8846], ["O", 0.9667, 0.5339, 0.7288], ["Sm", 0.9081, 0.7272, 0.6238], ["O", 0.1259, 0.1199, 0.9849], ["O", 0.3824, 0.5763, 0.8862], ["O", 0.2893, 0.5585, 0.5473], ["O", 0.7227, 0.5601, 0.8301], ["O", 0.1335, 0.3814, 0.6924], ["O", 0.4798, 0.3294, 0.7375], ["Sm", 0.2863, 0.4199, 0.7508], ["O", 0.0276, 0.0315, 0.4913], ["O", 0.6878, 0.7057, 0.758], ["O", 0.6518, 0.3749, 0.5776]]}, "definitions": "The barrier for holes is the channel's valence edge less the insulator's, and that for electrons is the insulator's conduction edge less the channel's. By our own rule, the glass's valence edge passes over one filled level for every 20 anions, which in oxides usually puts it 0.2 to 0.7 eV under the highest, and with nitrogen can put it further. Its conduction edge passes over up to as many empty levels that are spread over fewer than ten atoms.", "run_times": ["r²SCAN and HSE06 on the channel's crystal in our DFT code (8 atoms): 26 s on 16 vCPUs (Intel Xeon).", "melt, quench and vibrations of the glass with PET-MAD, 6 runs (97 atoms): 1,879 to 2,250 s each on 4 vCPUs (AMD EPYC).", "r²SCAN relaxation of the glass in our DFT code, 6 runs (97 atoms): 173 to 703 s each on 16 vCPUs (AMD EPYC, Intel Xeon).", "levels of the glass in our DFT code, once with HSE06 and twice with dielectric-dependent PBE0, 6 runs (97 atoms): 333 to 604 s each on 16 vCPUs (AMD EPYC, Intel Xeon).", "melt and quench of the insulator on the channel with PET-MAD, 10 runs (206 atoms): 610 to 1,361 s each on 16 vCPUs (AMD EPYC, Intel Xeon).", "r²SCAN relaxation of the stack in our DFT code, 10 runs (206 atoms): 108 to 356 s each on 16 vCPUs (AMD EPYC, Intel Xeon)."]}